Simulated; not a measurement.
{"title": "Diffusion of N through ZrC, as an interstitial", "series": ["Light impurities in ZrC, between the sites", "N in conducting carbides, between the sites"], "method": "Plane-wave PAW DFT in VASP 6.6.1, in a neutral periodic cell of the ideal crystal, of fixed size, with no spin–orbit coupling. The supercells have no spin, though PBEsol tested the guest's main structures for a moment. The learned potentials PET-OMat-S 1.0 and PET-MAD-S 1.6 proposed structures and shaped the optimiser's steps, and give none of the values. r²SCAN relaxed them with quicker settings: a coarse 2×2×2 k-mesh, a smearing of 0.2 eV, a cutoff of 400 eV, and softer PAW datasets, some with fewer semicore shells. Those also gave the guest's force constants, by central differences with the host held still. Its final energies are single points at 500 eV, with the recommended or harder datasets, on a 5×5×5 mesh in the coarse mesh's density (Harris's energy), extrapolated from a smearing of 0.1 eV to none. For those each structure was given any symmetry that it had within 0.1 Å, and stretched to those datasets' lattice, which was relaxed at 800 eV. r²SCAN+rVV10, PBEsol and RPBE gave single points at those structures on the coarse mesh, stretched to each one's own lattice (for r²SCAN+rVV10 only to first order, by the pressure), and take r²SCAN's correction for the mesh and its force constants. Each relaxed its own gases and elements.", "search": "Between them the potentials found 31 forms and tried 232 paths. r²SCAN's runs on those that could matter numbered 50 for single points, 9 for relaxations and 9 for searches for saddles. Each new saddle that converged was followed down to its ends. Twenty random cases were searched again, harder and from another seed but with the same potentials. They gave no path that was over 0.02 eV (1%) lower. The guest may push out a host atom that stays near, but the crystal has no other defect. In a real film, grain boundaries are often much faster than the lattice.", "definitions": "A migration barrier is the highest saddle of the lowest path found on which the guest can travel without end in those directions, over its lowest form. Directions are on the conventional cell's three axes. The diffusivity is a lone interstitial's, from harmonic transition-state theory for each hop found, summed over the crystal's network of them. It counts only the guest's own vibrations, and leaves out the host's, tunnelling, recrossing, expansion, melting and changes of phase. The theory fails where a barrier is under a few kT, and an error of 0.1 eV is 0.75 decades at 400 °C. The activation energy and D₀ are those of the tangent to ln D against 1/kT. The permeability is the interstitials' steady flux times a film's thickness, with 1 bar of each named gas on one side and no guest on the other. It assumes a dilute solution, surfaces in equilibrium with the gases, and that no compound of the guest forms, so under a reactive gas it's only a coefficient, to be scaled down to the guest's real activity. A relaxation volume is the defect's swelling of the crystal at a fixed shape: the rise in the cell's pressure times its volume, over the bulk modulus for an even scaling of the perfect crystal. A free crystal's can differ much where the crystal is anisotropic or its atoms shift under pressure, and a small one even in sign. The strain energy is roughly what the even swelling would release, and hasn't been taken off.", "known_errors": "The main method was set against measurements of B, C, N or O in compounds: 1 of its activation energies was off by 8% (0.17 eV too high). That had too few cases for a verdict. Any other quantity here is unchecked. In tests, a still finer mesh moved barriers by up to 0.04 eV (3%) in eight cases, harder datasets at 600 eV by up to 0.01 eV (1%) in six, and a self-consistent density by as much in five. The fine mesh's own correction can be 0.2 eV (about 10%), so the path that the coarse one chose may not be quite the lowest. The cell's size wasn't tested. Relaxation volumes come from the coarse mesh, and were up to 12% off for five interstitials, and probably about 20% for copper's vacancy, though one doubtful test gave 50%. A hop that seemed to lie well under the highest had only one single point, which can miss its top.", "doubts": ["Some of these results are doubtful; see the notes after them."], "host": {"name": "ZrC", "structure": "rock salt", "space_group": "Fm-3m (225)", "r²SCAN lattice constants, Å": [4.712, 4.712, 4.712], "r²SCAN bulk modulus, under a uniform stretch with no relaxation, GPa": 230, "supercell": "128 sites, about 13 Å or more from their images", "formation energy, eV per atom": {"r²SCAN": -1.06, "r²SCAN+rVV10": -1.07, "PBEsol": -0.93, "RPBE": -0.92}, "r²SCAN mean Bader charges, e": {"Zr": 1.97, "C": -1.97}}, "traps": "In r²SCAN, the C vacancy binds this guest by 4.59 eV. In r²SCAN, the Zr vacancy binds this guest by 3.98 eV. That vacancy isn't a plain one: when alone a host atom leaves its site, and with the guest a host atom leaves its site. With vacancies in equilibrium, r²SCAN has at most about 10^-24 of the guests as interstitials at 400 °C. So a measured diffusivity would be that much lower, unless the guest moves faster with vacancies, which wasn't calculated. Such traps lower the effective diffusivity, but not the steady permeation by interstitials.", "values": {"migration barrier in all three dimensions, eV": {"static": {"r²SCAN": 2.41, "r²SCAN+rVV10": 2.37, "PBEsol": 2.12, "RPBE": 2.21}, "with zero-point energies": {"r²SCAN": 2.4, "r²SCAN+rVV10": 2.36, "PBEsol": 2.11, "RPBE": 2.2}}, "agreement": "r²SCAN, r²SCAN+rVV10, PBEsol and RPBE put the lowest static barrier from 2.12 to 2.41 eV, a spread of 12% of r²SCAN's value.", "diffusivity": {"log₁₀ D, with D in m²/s": {"100 °C": {"r²SCAN": -40.1, "r²SCAN+rVV10": -39.7, "PBEsol": -36.2, "RPBE": -37.5}, "400 °C": {"r²SCAN": -25.7, "r²SCAN+rVV10": -25.4, "PBEsol": -23.5, "RPBE": -24.3}, "800 °C": {"r²SCAN": -19.1, "r²SCAN+rVV10": -18.9, "PBEsol": -17.6, "RPBE": -18.1}}, "activation energy at 400 °C, eV": {"r²SCAN": 2.39, "r²SCAN+rVV10": 2.36, "PBEsol": 2.1, "RPBE": 2.2}, "log₁₀ D₀ at 400 °C, with D₀ in m²/s": {"r²SCAN": -7.8, "r²SCAN+rVV10": -7.8, "PBEsol": -7.7, "RPBE": -7.8}}, "log₁₀ of the permeability, in atoms m⁻¹ s⁻¹": {"under N₂": {"100 °C": {"r²SCAN": -29.8, "r²SCAN+rVV10": -28.3, "PBEsol": -25.6, "RPBE": -33.9}, "400 °C": {"r²SCAN": -8.4, "r²SCAN+rVV10": -7.6, "PBEsol": -6.1, "RPBE": -10.7}, "800 °C": {"r²SCAN": 1.5, "r²SCAN+rVV10": 2.1, "PBEsol": 3.0, "RPBE": 0.1}}, "under NH₃ and H₂": {"100 °C": {"r²SCAN": -33.1, "r²SCAN+rVV10": -31.6, "PBEsol": -32.2, "RPBE": -35.0}, "400 °C": {"r²SCAN": -7.7, "r²SCAN+rVV10": -6.9, "PBEsol": -7.2, "RPBE": -8.7}, "800 °C": {"r²SCAN": 4.3, "r²SCAN+rVV10": 4.8, "PBEsol": 4.6, "RPBE": 3.6}}}}, "the lowest form, in r²SCAN": {"form": "The guest is on a site of C, 0.1 Å from its centre. An atom of C (3.8 Å from the guest) lies off the sites, or shares one.", "guest's nearest atoms' distances, Å": {"Zr": [2.14, 2.27, 2.36, 2.4, 2.41, 2.41]}, "guest's Bader charge, e": -1.83, "guest's Bader volume, Å³": 12.9, "quanta of the guest's vibrations, meV": [52, 54, 72], "relaxation volume, Å³": 8.3, "strain energy of the fixed cell, eV": 0.03, "atoms around the guest (x y z from it, Å)": "Zr 0.25 -2.13 0.00; Zr -0.02 2.27 0.00; Zr -2.36 -0.04 0.00; Zr 2.40 -0.04 0.00; Zr -0.01 -0.06 2.41; Zr -0.01 -0.06 -2.41; C 2.32 2.26 0.00; C -2.38 2.22 0.00; C -0.03 2.26 2.36; C -0.03 2.26 -2.36; C 2.34 -0.08 2.36; C 2.34 -0.08 -2.36; C -2.36 -0.11 -2.34; C -2.36 -0.11 2.34; C 0.01 -2.40 -2.37; C 0.01 -2.40 2.37; C 2.41 -2.42 0.00; C -2.17 -2.64 0.00"}, "the highest saddle for travel in all three dimensions, in r²SCAN": {"on a hop in which": "the guest moves 0.91 Å", "form": "The guest lies 1.65 Å from the nearest site, which is one of C.", "guest's nearest atoms' distances, Å": {"C": [1.45, 1.86]}, "guest's Bader charge, e": -1.31, "guest's Bader volume, Å³": 8.2, "quanta of the guest's vibrations across the path, meV": [78, 82], "relaxation volume, Å³": 7.8, "strain energy of the fixed cell, eV": 0.03, "atoms around the guest (x y z from it, Å)": "C 0.69 0.91 0.91; C 0.72 -1.22 -1.22; Zr 0.77 -1.48 1.22; Zr 0.77 1.22 -1.48; Zr -1.71 1.04 1.04; Zr -1.64 -1.24 -1.24; C -1.77 1.16 -1.41; C -1.77 -1.41 1.16; Zr 3.09 1.05 1.05"}, "path": {"about": "These hops can be repeated without end, with any steps between forms that differ by under 0.35 Å, which are taken to have no barrier and aren't listed. Energies here are r²SCAN's with the quicker settings, which can be 0.1 eV or more off, over form A, which is the lowest. A form with no energy wasn't fully relaxed in DFT, and its shape may be a learned potential's.", "forms": {"A": {"energy, eV": 0.0, "form": "The guest is on a site of C, 0.1 Å from its centre. An atom of C (3.8 Å from the guest) lies off the sites, or shares one.", "guest's nearest atoms' distances, Å": {"Zr": [2.14, 2.27, 2.36, 2.4, 2.41, 2.41]}}, "B": {"energy, eV": null, "form": "The guest is on a site of C, 0.1 Å from its centre. An atom of C (3.8 Å from the guest) lies off the sites, or shares one.", "guest's nearest atoms' distances, Å": {"Zr": [2.16, 2.28, 2.38, 2.39, 2.4, 2.4]}}, "C": {"energy, eV": 0.1, "form": "The guest is on a site of C, 0.06 Å from its centre. Site with no atom of its own within 0.7 Å: C (3.4 Å from the guest). An atom of C (3.0 Å from the guest) lies off the sites, or shares one. An atom of C (3.9 Å from the guest) lies off the sites, or shares one.", "guest's nearest atoms' distances, Å": {"Zr": [2.33, 2.35, 2.35, 2.35, 2.4, 2.43], "C": [2.95]}}, "D": {"energy, eV": 0.06, "form": "The guest is on a site of C, 0.05 Å from its centre. An atom of C (3.0 Å from the guest) lies off the sites, or shares one.", "guest's nearest atoms' distances, Å": {"Zr": [2.35, 2.35, 2.35, 2.39, 2.39, 2.41], "C": [2.98]}}, "E": {"energy, eV": null, "form": "The guest is on a site of C, 0.08 Å from its centre. An atom of C (2.8 Å from the guest) lies off the sites, or shares one.", "guest's nearest atoms' distances, Å": {"Zr": [2.33, 2.33, 2.33, 2.4, 2.4, 2.47], "C": [2.84]}}, "F": {"energy, eV": null, "form": "The guest is on a site of C, 0.42 Å from its centre. An atom of C (1.6 Å from the guest) lies off the sites, or shares one.", "guest's nearest atoms' distances, Å": {"C": [1.58]}}, "G": {"energy, eV": 1.13, "form": "The guest is on a site of C, 0.61 Å from its centre. Site with no atom of its own within 0.7 Å: C (0.6 Å from the guest). An atom of C (1.2 Å from the guest) lies off the sites, or shares one.", "guest's nearest atoms' distances, Å": {"C": [1.21]}}, "H": {"energy, eV": null, "form": "The guest lies 0.94 Å from the nearest site, which is one of C.", "guest's nearest atoms' distances, Å": {"C": [1.28]}}, "I": {"energy, eV": null, "form": "The guest lies 1.78 Å from the nearest site, which is one of C.", "guest's nearest atoms' distances, Å": {"C": [1.56, 1.57]}}}, "hops": [{"from": "A", "to": "B", "top, eV": null, "note": "No saddle was shown to join these forms. The path is a learned potential's or a straight one, which DFT checked only by single points."}, {"from": "B", "to": "C", "top, eV": null, "note": "No saddle was shown to join these forms. The path is a learned potential's or a straight one, which DFT checked only by single points."}, {"from": "C", "to": "D", "in which": "an atom of C moves 1.31 Å", "top, eV": 1.15}, {"from": "E", "to": "F", "top, eV": null, "note": "No saddle was shown to join these forms. The path is a learned potential's or a straight one, which DFT checked only by single points."}, {"from": "F", "to": "G", "top, eV": null, "note": "No saddle was shown to join these forms. The path is a learned potential's or a straight one, which DFT checked only by single points."}, {"from": "G", "to": "H", "top, eV": null, "note": "No saddle was shown to join these forms. The path is a learned potential's or a straight one, which DFT checked only by single points."}, {"from": "H", "to": "I", "in which": "the guest moves 0.91 Å", "top, eV": 2.45}, {"from": "I", "to": "H", "in which": "the guest moves 0.91 Å", "top, eV": 2.45}, {"from": "H", "to": "G", "top, eV": null, "note": "No saddle was shown to join these forms. The path is a learned potential's or a straight one, which DFT checked only by single points."}, {"from": "G", "to": "F", "top, eV": null, "note": "No saddle was shown to join these forms. The path is a learned potential's or a straight one, which DFT checked only by single points."}, {"from": "F", "to": "E", "top, eV": null, "note": "No saddle was shown to join these forms. The path is a learned potential's or a straight one, which DFT checked only by single points."}, {"from": "D", "to": "C", "in which": "an atom of C moves 1.31 Å", "top, eV": 1.15}, {"from": "C", "to": "B", "top, eV": null, "note": "No saddle was shown to join these forms. The path is a learned potential's or a straight one, which DFT checked only by single points."}, {"from": "B", "to": "A", "top, eV": null, "note": "No saddle was shown to join these forms. The path is a learned potential's or a straight one, which DFT checked only by single points."}]}, "notes_on_the_results": {"doubts": ["In the lowest interstitial at least one of the host's atoms has left its own site, which may take a high barrier. The values assume that such an atom stays near, though it may go off altogether and leave the guest with a vacancy. By the quicker settings, the guest in the undisturbed crystal lies about 1.6 eV higher, and would have a higher solution energy, a stronger binding to vacancies and perhaps a lower barrier, by up to that much."]}, "run_times": ["a perfect crystal, relaxed in r²SCAN in VASP, 4 runs (2 atoms): 39 to 210 s each on 32 vCPUs (AMD EPYC, Intel Xeon).", "a perfect crystal, relaxed in PBEsol in VASP, 3 runs (2 atoms): 47 to 96 s each on 32 vCPUs (AMD EPYC, Intel Xeon).", "a perfect crystal, relaxed in RPBE in VASP, 3 runs (2 atoms): 35 to 82 s each on 32 vCPUs (AMD EPYC, Intel Xeon).", "a perfect crystal, relaxed in r²SCAN+rVV10 in VASP, 3 runs (2 atoms): 68 to 293 s each on 32 vCPUs (AMD EPYC).", "a reference gas, relaxed in r²SCAN in VASP, with its vibrations, 3 runs (2 to 4 atoms): 197 to 542 s each on 16 vCPUs (AMD EPYC).", "a reference gas, relaxed in PBEsol in VASP, with its vibrations, 3 runs (2 to 4 atoms): 131 to 211 s each on 16 vCPUs (AMD EPYC).", "a reference gas, relaxed in RPBE in VASP, with its vibrations, 3 runs (2 to 4 atoms): 90 to 210 s each on 16 vCPUs (AMD EPYC).", "a reference gas, relaxed in r²SCAN+rVV10 in VASP, with its vibrations, 3 runs (2 to 4 atoms): 550 to 1,448 s each on 16 vCPUs (AMD EPYC).", "single points in r²SCAN and r²SCAN+rVV10 in VASP, with Bader charges by critic2, and r²SCAN's levels on the fine mesh, 5 runs (128 to 129 atoms): 5,282 to 9,352 s each on 32 vCPUs (AMD EPYC, Intel Xeon).", "a PBEsol single point in VASP, on the coarse mesh, 5 runs (128 to 129 atoms): 688 to 1,021 s each on 16 vCPUs (AMD EPYC, Intel Xeon).", "a RPBE single point in VASP, on the coarse mesh, 5 runs (128 to 129 atoms): 857 to 1,648 s each on 16 vCPUs (AMD EPYC, Intel Xeon).", "a search for forms and paths with the learned potential PET-OMat-S 1.0, which only proposes structures (129 atoms): 2,260 s on 8 vCPUs (Intel Xeon).", "a search for forms and paths with the learned potential PET-MAD-S 1.6, which only proposes structures (129 atoms): 3,763 s on 8 vCPUs (Intel Xeon).", "the choice of the next runs, with any further paths from the learned potential PET-OMat-S 1.0, 19 runs: 4 to 440 s each on 4 vCPUs (AMD EPYC, Intel Xeon).", "a r²SCAN single point in VASP, to screen a proposed structure, 50 runs (129 atoms): 457 to 2,152 s each on 16 vCPUs (AMD EPYC, Intel Xeon).", "a r²SCAN relaxation in VASP, with the guest's force constants, 9 runs (129 atoms): 1,147 to 5,669 s each on 32 vCPUs (AMD EPYC, Intel Xeon).", "a r²SCAN search for a saddle in VASP, with the guest's force constants and a descent to its ends, 6 runs (129 atoms): 3,547 to 15,622 s each on 32 vCPUs (AMD EPYC, Intel Xeon).", "a r²SCAN search for a saddle in VASP, from an elastic band, with the guest's force constants and a descent to its ends, 3 runs (129 atoms): 15,808 to 19,402 s each on 32 vCPUs (AMD EPYC, Intel Xeon).", "PBEsol single points in VASP, with and without spin, 2 runs (129 atoms): 1,158 to 1,517 s each on 16 vCPUs (AMD EPYC, Intel Xeon)."]}